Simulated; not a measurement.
{"formula": "Sr4RhNbO8", "space_group": "Cmmm", "property": "lattice thermal conductivity", "of": {"temperature_K": 600}, "method": {"name": "the phonons' Boltzmann equation with three-phonon, four-phonon and isotope scattering, and wave-like tunnelling between branches, on forces from r²SCAN", "program": "The DFT code, phono3py 4.13 and FourPhonon 1.3, with our own scripts for the force constants", "known_error": "In our tests near 300 K, some in PBEsol, crystals that were too anharmonic for this method or had imaginary modes came out at 0.3 to 4 times the measured value."}, "notes": ["The crystal is taken as perfectly ordered, and any mixing of its elements on one kind of site, as in a solid solution, would usually lower the conductivity, and greatly if their masses differ widely.", "An element's sites are numbered in the order in which the structure lists them.", "Wavevectors q are in the reciprocal axes of the conventional cell. After ≡ comes the shortest equivalent one.", "The remaining notes are on the crystal's structure and ground state.", "In our tests on compounds of Rh, Ir, Pd, Pt or Au with oxygen or a halogen, the gap in r²SCAN was typically 30 to 50% narrower than HSE06's, which may itself be too wide."], "caution": "Some of these results are doubtful; see the notes after them.", "structure": {"cell": {"a": 5.567, "b": 12.711, "c": 5.559}, "sites": [["Sr", "4i", 0, 0.3524, 0], ["Sr", "4j", 0, 0.1453, 0.5], ["Rh", "2a", 0, 0, 0], ["Nb", "2c", 0.5, 0, 0.5], ["O", "4i", 0, 0.1641, 0], ["O", "4j", 0, 0.3395, 0.5], ["O", "8o", 0.2527, 0, 0.2535]], "relaxed_in": "r²SCAN", "starting_structure": "a guess, made by putting other elements into another crystal's structure, and relaxing or resizing it with learned potentials"}, "values": {"conductivity_W_per_m_K": null}, "ground_state": {"method": "r²SCAN", "program": "dft", "energy_above_hull_meV_per_atom": 0, "magnetic_order": "none"}, "notes_on_the_results": {"notes": ["The conductivity isn't settled, since at 600 K the calculated widths of its phonons are on average 8.2% of their frequencies, and we trust this perturbation theory only up to 8%. Without four-phonon scattering, whose calculated rates are unsure once they are so high, the mean width would be 5.2%. The fitted force constants give no imaginary phonon.", "The solution itself came to 1.91 W/(m K), as a mean over directions. That and the figures below may be far off, and count as no values. In our tests, crystals that were too anharmonic mostly came out at 0.4 to 0.9 times their measured conductivities, but CuI at 4 times. The force constants were fitted to the forces in 100 randomly displaced supercells, with Born charges found by perturbation theory with r²SCAN.", "By direction, the solution came to 2.08 W/(m K) along a, 1.62 along b and 2.03 along c.", "The heat capacity is 2.78 MJ/(m³ K). In displacements as large as classical thermal motion's, the cubic forces are 20% of the harmonic ones. The strongest bonds set that figure, which says little of a loosely held atom. Over all the modes, most of which carry little heat, the phonons' widths are on average 8.2% of their frequencies, and would be 5.2% without four-phonon scattering. Four-phonon collisions make 27% of the scattering of those that carry the heat.", "Half of the heat is carried by phonons below 106 cm⁻¹, and nine tenths below 552, in a spectrum that reaches 858. Half is carried by free paths of over 2.3 nm, in modes that hold 1.8% of the heat capacity. Half is carried by phonons that are faster than 3.1 km/s, and half by those that live longer than 0.77 ps. These medians follow whichever modes still carry the heat, so more scattering can raise them.", "By frequency, in steps of 100 cm⁻¹ from zero, the shares of the heat are 49, 19, 7, 8, 3, 6, 3 and 5%, with 1% above 800. By branch, counted from the lowest at each wavevector, the first 6 carry 17, 25, 6, 2, 1 and 1%, and the other 36 together 50%.", "These are the 8 modes with the largest shares of the heat on this mesh of 486 wavevectors, each with its number of equivalent wavevectors, its frequency, speed and lifetime, and their joint share: branch 2 at q = (1/9, 0, 0), ×2, 29 cm⁻¹, 4.1 km/s, 20 ps, 3.7%; branch 2 at q = (0, 0, 1/9), ×2, 29 cm⁻¹, 4.1 km/s, 19 ps, 3.4%; branch 1 at q = (1/9, 0, 0), ×2, 22 cm⁻¹, 3.3 km/s, 24 ps, 2.8%; branch 2 at q = (0, 1/3, 1/9), ×4, 40 cm⁻¹, 3.6 km/s, 8.5 ps, 2.6%; branch 2 at q = (1/9, 0, 1/9), ×4, 31 cm⁻¹, 3.4 km/s, 9.4 ps, 2.1%; branch 1 at q = (0, 1/3, 0), ×2, 28 cm⁻¹, 3.1 km/s, 13 ps, 1.9%; branch 2 at q = (1/9, 1/3, 1/9), ×8, 49 cm⁻¹, 3.4 km/s, 4.0 ps, 1.9%; branch 2 at q = (1/9, 1/3, 0), ×4, 40 cm⁻¹, 3.6 km/s, 6.1 ps, 1.8%. The modes nearest Γ also stand for the longer waves that the mesh misses, so their shares, and those of the lowest frequencies, depend on the mesh. The four-phonon rates are sampled at random, so the lifetime and share of a mode that is scattered mostly that way can be far off.", "It would be 38% higher without four-phonon scattering, the same with one isotope of each element, and 1% lower by relaxation times, which treat every collision as resisting the flow. Tunnelling between modes gives 32% of it, or 0.61 W/(m K), which is left out of the shares of the heat above. Our own correction for the longest sound waves, which phono3py's mesh samples poorly, gives 8% of the conductivity. In grains of 100 nm, whose walls scatter every phonon, it is 1.75 W/(m K), or 92% as much. That includes 0.61 W/(m K) of tunnelling, which was calculated again with the walls' scattering added to the modes' widths. Of the heat in those grains, tunnelling aside, half is carried below 128 cm⁻¹ and nine tenths below 574, and the lowest three branches carry 40%. With tunnelling, the conductivity within such a grain is 1.88 W/(m K) along a, 1.51 along b and 1.86 along c. Tunnelling isn't calculated again for the mean values without four-phonon scattering and with one isotope of each element, but is held at 0.61 W/(m K).", "By the fitted force constants, the lowest optical mode at Γ is 63 cm⁻¹, moving the atoms mostly along c, with 52% of its kinetic energy on O (21% on O1 and 15% on O2) and 48% on Sr (43% on Sr2); and the lowest mode of the waves that double the cell, at the zone-boundary point q = (1, 0, 0) ≡ (0, 1, 0), is 61 cm⁻¹, moving the atoms mostly along a, with 57% of its kinetic energy on Sr (56% on Sr1) and 43% on O (15% on O2 and 14% on O1). A mode can be low because its atoms are heavy, so these shares needn't show which atom is held most loosely.", "At 600 K its phonons are strongly damped. Heat then also shifts their frequencies, which is left out, and can change the value by a third or more.", "A separate calculation of its harmonic spectrum, by frozen waves, found no imaginary mode at its own wavevectors."]}, "run_times": {"this_property": ["Drawing of randomly displaced supercells: 2 s on 4 vCPUs (Intel Xeon).", "r²SCAN single point, 102 runs: from 8 s (42 atoms, 12 k-points) to 33 s (70 atoms, 18 k-points) on 16 vCPUs, summing to 27 min.", "r²SCAN single point, 2 runs (42 atoms, 9 k-points): 17 s each on 4 vCPUs (AMD EPYC).", "r²SCAN DFPT permittivity and Born charges with their ground state (14 atoms, 96 k-points, further k-points of its own for the field's response): 35 s on 16 vCPUs (AMD EPYC).", "phono3py and FourPhonon, phonon Boltzmann transport with three-phonon scattering and randomly sampled four-phonon processes, after a fit of force constants to given forces (14 atoms, 486 three-phonon q-points): 3.6 min on 16 vCPUs (AMD EPYC).", "Together these used 8.3 vCPU-hours."]}}